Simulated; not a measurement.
{"formula": "LiMnBO3", "space_group": "P-6", "property": "effective masses", "method": {"name": "r²SCAN+U without spin–orbit coupling or phonons, as the bare bands' conductivity masses, averaged over each edge's carriers at 300 K", "program": "The DFT code and BoltzTraP2 26.3.1"}, "notes": ["A carrier's mass is the harmonic mean over directions.", "The distance to the next band is the least at one k-point, among the states within 0.1 eV of the edge.", "The moments are held in their order, which a real crystal may have lost at 300 K. Another order, even of nearly the same energy, can halve or double a heavy mass.", "These masses can depend strongly on the U, and with the same U two codes differed by a quarter in one of our tests. Real carriers in such a crystal may hop as small polarons, which are left out.", "The remaining notes are on the crystal's structure and ground state.", "In our tests on oxides of divalent Mn or Ni, the gap in r²SCAN with a U was mostly too narrow, by up to 1.8 eV.", "r²SCAN+U can choose the wrong magnetic order, or give one to a crystal that really has none."], "caution": "Some of these results are doubtful; see the notes after them.", "values": {"electron_mass_mₑ": 0.52, "electron_masses_by_direction_mₑ": {"in the ab plane": 0.65, "along c": 0.38}, "electron_density_of_states_mass_mₑ": 0.53, "effective_density_of_conduction_states_at_300_K_per_cm3": 9.8e+18, "distance_to_the_next_conduction_band_of_its_spin_eV": 1.1, "hole_mass_mₑ": 4.2, "hole_masses_by_direction_mₑ": {"in the ab plane": 35, "along c": 1.5}, "hole_density_of_states_mass_mₑ": 8.7, "effective_density_of_valence_states_at_300_K_per_cm3": 6.5e+20, "distance_to_the_next_valence_band_of_its_spin_eV": 0.0}, "structure": {"cell": {"a": 8.17, "c": 3.132}, "sites": [["Li", "3j", 0.3666, 0.049, 0], ["Mn", "3k", 0.0369, 0.6927, 0.5], ["B", "1a", 0, 0, 0], ["B", "1c", "1/3", "2/3", 0], ["B", "1f", "2/3", "1/3", 0.5], ["O", "3j", 0.0894, 0.8949, 0], ["O", "3j", 0.1388, 0.5833, 0], ["O", "3k", 0.4724, 0.2165, 0.5]], "relaxed_in": "r²SCAN+U (U = 1.7 eV on Mn)", "starting_structure": "a measured one from the Crystallography Open Database"}, "ground_state": {"method": "r²SCAN+U", "program": "dft", "energy_above_hull_meV_per_atom": 0, "magnetic_order": "antiferromagnetic"}, "notes_on_the_results": {"notes": ["The magnetic cell is twice as large as the crystal's primitive cell. That folds the bands, so the next band can be the same one, brought from another wavevector."], "on_the_method": {"known_error": "We have no test on magnets or on bands as narrow as its holes', whose masses depend strongly on the functional and the U, and whose real carriers often hop as small polarons."}}, "run_times": {"this_property": ["r²SCAN+U single point with band energies, 6 runs (36 atoms, 216 k-points, spin-polarised): from 57 s (bands at 40 k-points) to 3.0 min (bands at 320 k-points) on 16 vCPUs (AMD EPYC), summing to 13 min.", "BoltzTraP2, band interpolation and Boltzmann transport (36 atoms, 8 bands, 622 irreducible k-points): 20 s on 4 vCPUs (Intel Xeon).", "Together these used 3.6 vCPU-hours."]}}